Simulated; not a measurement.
{"material": "amorphous Hf₆₆Ba₁₈Al₁₆ oxide", "nominal_atomic_percent": {"Al": 5.84, "Ba": 6.57, "Hf": 24.09, "O": 63.5}, "how_its_cells_were_made": "The learned potential PET-MAD-S 1.6 cooled 6 melts of about 101 atoms (starting temperature 4300 to 4500 K) at 95 to 99 K/ps, with its pressure corrected to DFT's, to 45% of their starting temperature, and then to 300 K in a few ps. VASP, in r²SCAN+rVV10 without spin, then relaxed each glass's atoms and volume at 0 K. Springs kept the hot anions from pairing. So fast a quench leaves more disorder than a real glass has, and the composition may really crystallise or unmix.", "cell": "Number 4 of 6. One cell's values scatter about the glass's.", "atoms_in_the_cell": {"Al": 6, "Ba": 6, "Hf": 24, "O": 63}, "structure": {"method": "A learned potential's quench, last relaxed in r²SCAN+rVV10 by our DFT code.", "cubic_cell_side_angstrom": 11.065, "positions_angstrom": {"Al": [[0.62, 10.21, 0.86], [8.31, 6.05, 4.97], [11.06, 7.66, 5.21], [10.53, 4.7, 0.66], [7.99, 2.64, 10.85], [0.12, 10.1, 4.12]], "Ba": [[5.23, 2.47, 8.45], [5.82, 6.16, 7.86], [1.36, 1.01, 6.93], [7.51, 8.58, 10.78], [4.96, 0.67, 1.67], [5.07, 7.05, 3.93]], "Hf": [[3.08, 8.98, 6.04], [9.05, 3.44, 2.72], [4.38, 9.88, 9.29], [10.27, 3.35, 8.47], [2.01, 4.59, 9.75], [1.24, 8.89, 9.23], [8.64, 0.17, 2.04], [3.31, 4.39, 1.82], [7.25, 9.58, 7.59], [0.74, 1.89, 2.85], [9.73, 6.6, 7.97], [1.31, 7.44, 1.89], [5.52, 0.48, 5.58], [10.03, 0.23, 9.54], [6.31, 4.97, 0.72], [2.11, 1.54, 10.47], [9.14, 7.12, 2.34], [8.8, 1.52, 5.39], [8.03, 9.37, 4.43], [0.49, 4.96, 4.07], [3.47, 2.97, 4.88], [6.34, 3.52, 4.29], [2.45, 5.32, 6.77], [4.09, 7.41, 0.27]], "O": [[5.66, 6.43, 10.45], [1.32, 8.99, 5.18], [9.57, 6.7, 6.0], [0.84, 8.51, 0.16], [1.7, 3.85, 5.32], [1.0, 0.58, 4.32], [1.47, 0.73, 1.36], [4.1, 4.18, 6.4], [5.07, 9.29, 0.08], [3.83, 1.42, 6.2], [10.35, 2.9, 4.31], [6.89, 2.23, 5.96], [7.79, 6.44, 1.13], [9.92, 10.62, 0.39], [0.46, 7.23, 8.48], [5.57, 10.95, 7.61], [3.17, 8.11, 1.96], [3.57, 7.11, 6.2], [2.82, 2.86, 9.1], [8.32, 7.83, 8.38], [6.93, 8.48, 5.91], [11.02, 7.08, 3.51], [7.74, 10.87, 5.94], [8.94, 3.88, 0.7], [3.23, 5.63, 8.58], [8.96, 4.83, 8.18], [9.98, 9.04, 5.0], [6.95, 5.11, 5.43], [7.8, 7.33, 3.88], [5.1, 1.82, 4.06], [0.42, 1.8, 9.29], [4.76, 5.97, 1.69], [9.94, 2.02, 6.95], [3.91, 0.62, 10.14], [4.53, 4.35, 3.79], [0.06, 3.98, 2.19], [7.1, 4.28, 2.61], [0.97, 6.26, 5.68], [7.47, 1.26, 0.8], [4.87, 3.45, 1.06], [1.21, 10.72, 10.26], [2.74, 9.81, 7.81], [0.55, 9.45, 2.5], [11.04, 4.5, 10.12], [7.87, 2.15, 3.66], [0.94, 4.36, 7.85], [9.02, 2.1, 9.57], [6.74, 3.7, 10.25], [2.49, 5.95, 0.31], [9.36, 5.26, 3.73], [10.6, 6.39, 1.09], [4.44, 9.89, 5.01], [3.15, 8.31, 9.74], [6.91, 10.59, 3.24], [9.96, 1.69, 1.94], [2.53, 2.81, 3.02], [2.02, 5.68, 2.98], [10.93, 10.08, 8.22], [9.49, 0.06, 3.97], [5.8, 8.65, 8.61], [8.77, 9.08, 2.23], [8.25, 10.54, 9.04], [2.12, 3.33, 0.43]]}}, "density": {"method": "The volume that VASP's r²SCAN+rVV10 gave after the learned potential's quench.", "known_error": "It was 4% from the measured density (root mean square) in 45 oxide glasses and dense films.", "g_per_cm3": 7.69}, "thermal_conductivity": {"method": "Calculated by the harmonic theory of Allen and Feldman, in r²SCAN+rVV10 without spin, by our plane-wave PAW DFT code. That relaxed the cell's atoms again at its volume, to 0.003 eV/Å, and found its force constants by perturbation theory, at 500 eV and Γ. They were interpolated to 4×4×4 wavevectors, with the long-ranged forces of the Born charges. A mode's diffusivity sums its couplings to the others by the heat flux, and we gave that sum's delta function a Gaussian's standard deviation of 1.1 meV, which is four spacings of the lower half of the modes. The modes have Bose–Einstein statistics, and the structure is frozen at every temperature. Anharmonicity, the long free paths of sound waves, any electrons' heat and a film's interfaces are left out.", "known_error": "It usually reads low, and it failed its check on films. For about 55 bulk oxide glasses at room temperature, it gave a median 0.8 of the measured value, and 0.65 to 1.1 for eight in ten. About a quarter of those were measured as diffusivities, which we multiplied by our own heat capacities. For 19 oxide and nitride films the median was 0.8 too, but that range was 0.5 to 1.6, and it predicted the changes between one laboratory's films no better than assuming none. In–Zn and In–Ga–Zn oxides read 0.45 to 0.75, and no oxide of Hf or Zr could be checked. Other temperatures are nearly unchecked, and the cold values can be much lower still, as Si₃N₄'s was at 100 K.", "at_300_k_w_per_m_k": 0.684, "along_x_y_and_z_at_300_k_w_per_m_k": [0.646, 0.75, 0.655], "by_temperature_w_per_m_k": {"100 K": 0.349, "150 K": 0.47, "200 K": 0.564, "250 K": 0.634, "300 K": 0.684, "400 K": 0.747, "500 K": 0.782, "600 K": 0.803}}, "dielectric_response": {"method": "Perturbation theory in r²SCAN+rVV10 by our DFT code, on a shifted 2×2×2 mesh, with the ions' part from the harmonic modes at Γ. One soft mode can dominate that part in a cell.", "known_error": "These weren't themselves checked against measurements. In 356 oxide cells both constants were a median 2% above those of a method in VASP, whose static constant erred by about 25% against measured oxides. That one was 1.6 to 1.8 times too high for five of nine films with much La or Zr, and only 0.4 to 0.6 of the four highest measured constants, those of Nb₂O₅, SrTa₂O₆, LaLuO₃ and a bismuth borate.", "electronic_dielectric_constant": 3.83, "static_dielectric_constant": 15.0, "mean_born_charges_e": {"Al": 2.91, "Ba": 2.81, "Hf": 4.64, "O": -2.31}}, "run_times": ["r²SCAN+rVV10 relaxation, perturbation theory with a field and Allen–Feldman sums in our DFT code (99 atoms): 830 s on 16 vCPUs (AMD EPYC)."]}